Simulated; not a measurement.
{"formula": "Rb2BaCdSb2", "space_group": "Pmc2_1", "property": "relaxed structure and formation energy", "method": {"name": "r²SCAN+rVV10", "program": "dft"}, "notes": ["A learned potential took the relaxation's first steps, and DFT finished it. No distortion of lower symmetry was looked for, except any that an order of spins or orbitals brings, so the crystal may be unstable against one.", "The values with spin–orbit coupling rest on a further run, with no atom moved. All the others leave it out.", "The hull is built from a list of measured and predicted phases of these elements, in the same method. Most of those were relaxed by a learned potential and then loosely by DFT, which in a few left the potential's cell as it was.", "A label such as Rb1 counts that element's sites, in the structure's order.", "The formation energy is relative to bcc Rb, bcc Ba, hcp Cd and rhombohedral Sb.", "Our list of phases has no other structure of this formula, so none was compared.", "Without spin–orbit coupling, a narrow gap in r²SCAN+rVV10 of a compound of Sb, Te, Hg or Tl can be too wide as well as too narrow.", "With spin–orbit coupling a gap in r²SCAN+rVV10 is usually too narrow, so it needn't be nearer the real one than the gap without."], "caution": "Some of these results are doubtful; see the notes after them.", "structure": {"cell": {"a": 5.118, "b": 10.149, "c": 8.528}, "sites": [["Rb", "2a", 0, 0.1588, 0], ["Rb", "2b", 0.5, 0.0755, 0.316], ["Ba", "2a", 0, 0.4544, 0.333], ["Cd", "2b", 0.5, 0.3279, 0.6801], ["Sb", "2a", 0, 0.1917, 0.5943], ["Sb", "2b", 0.5, 0.3926, 0.0448]], "relaxed_in": "r²SCAN+rVV10", "before_relaxation": {"source": "a calculated one, made by putting other elements into a structure from the Materials Project or the Crystallography Open Database and relaxing it with the learned potential PET-OMat", "space_group": "Pmc2_1", "cell": {"a": 5.196, "b": 10.356, "c": 8.682}, "sites": [["Rb", "2a", 0, 0.1599, 0], ["Rb", "2b", 0.5, 0.0865, 0.3279], ["Ba", "2a", 0, 0.4571, 0.3409], ["Cd", "2b", 0.5, 0.3297, 0.6853], ["Sb", "2a", 0, 0.1944, 0.5999], ["Sb", "2b", 0.5, 0.3924, 0.0524]]}}, "values": {"formation_energy_eV_per_atom": -0.778, "energy_above_hull_meV_per_atom": 0, "cohesive_energy_eV_per_atom": 2.58, "band_gap_eV": 0.52, "gap_is_direct": false, "least_direct_gap_eV": 0.55, "density_g_per_cm3": 4.98, "volume_Å3_per_atom": 36.91, "magnetic_order": "none", "formation_energy_with_spin_orbit_eV_per_atom": -0.779, "band_gap_with_spin_orbit_eV": 0.38, "least_direct_gap_with_spin_orbit_eV": 0.38, "dimensions_of_bonding": 3, "is_polar": true, "nearest_neighbours_Å": {"Cd–Sb": 3.0, "Ba–Sb": 3.47, "Rb–Sb": 3.48}, "neighbours": {"Rb1": "4 Sb (1 at 3.48, 2 at 3.51 and 1 at 3.65 Å), 4 Rb (2 at 3.81 and 2 at 3.83 Å), 2 Cd at 4.12 Å and 2 Ba at 4.13 and 4.18 Å", "Rb2": "5 Sb (2 at 3.68, 1 at 3.96 and 2 at 4.18 Å), 6 Rb (2 at 3.81, 2 at 3.83 and 2 at 4.53 Å) and 2 Cd at 4.03 and 4.25 Å", "Ba": "5 Sb (1 at 3.47, 2 at 3.50 and 2 at 3.60 Å), 4 Cd (2 at 3.62 and 2 at 4.12 Å) and 2 Rb at 4.13 and 4.18 Å [1 more Sb at 4.13 Å]", "Cd": "4 Sb (2 at 3.00, 1 at 3.06 and 1 at 3.18 Å), 4 Ba (2 at 3.62 and 2 at 4.12 Å) and 4 Rb (1 at 4.03, 2 at 4.12 and 1 at 4.25 Å)", "Sb1": "2 Cd at 3.00 Å (117° apart), 1 Ba at 3.47 Å and 6 Rb (4 at 3.48 to 3.68 and 2 at 4.18 Å) [1 more Ba at 4.13 Å]", "Sb2": "2 Cd at 3.06 and 3.18 Å, 4 Ba (2 at 3.50 and 2 at 3.60 Å) and 3 Rb (2 at 3.51 and 1 at 3.96 Å)"}, "lowest_mixture_of_other_formulas": [{"formula": "RbBa2Cd2Sb3", "space_group": "Pnma", "share_of_atoms": 0.444, "formation_energy_eV_per_atom": -0.881, "structure_is_by_analogy": true}, {"formula": "Rb4CdSb2", "space_group": "R-3m", "share_of_atoms": 0.389, "formation_energy_eV_per_atom": -0.524, "structure_is_from": "OQMD"}, {"formula": "RbBaSb", "space_group": "P6_3/mmc", "share_of_atoms": 0.167, "formation_energy_eV_per_atom": -1.018, "structure_is_from": "Alexandria"}], "energy_above_that_mixture_meV_per_atom": -13}, "notes_on_the_results": {"notes": ["With a gap as narrow as this crystal's, r²SCAN+rVV10 can put the wrong valley lowest, as it does in Ge.", "The relaxed crystal is itself among the listed phases, one from Alexandria.", "No moments survive from a start with parallel spins.", "The band gap is indirect, from the zone-boundary point k = (0, 0.5, 0) to Γ. The least direct gap lies at Γ. Here k is in the reciprocal axes of the conventional cell."], "on_the_method": {"known_error": "On compounds with a large volume per atom in our tests, it missed measured formation enthalpies by 0.06 eV per atom and volumes by 1.7% on average. Its competing phases and elements may have used any of our builds. Put on one zero, their energies agreed within 0.13 meV per atom in nine of ten, but about one magnetic run in fifty ended in another state."}}, "run_times": {"relaxation_and_ground_state": ["The learned potential PET-MAD, first guess at the structure, which DFT may not use (12 atoms): 16 s on 4 vCPUs (AMD EPYC).", "r²SCAN+rVV10 single point, 3 runs (12 atoms): from 18 s (45 k-points) to 32 s (96 k-points) on 4 vCPUs, summing to 81 s.", "r²SCAN+rVV10 relaxation, 2 runs (12 atoms): 15 s (90 k-points, 2 steps) and 21 s (54 k-points, 6 steps) on 16 vCPUs (AMD EPYC).", "r²SCAN+rVV10 single point with band energies (12 atoms, 48 k-points, bands at 91 k-points): 25 s on 16 vCPUs (AMD EPYC).", "r²SCAN+rVV10 single point with band energies (12 atoms, 48 k-points, bands at 16 k-points): 27 s on 4 vCPUs (AMD EPYC).", "r²SCAN+rVV10+SOC single point with band energies, 2 runs (12 atoms, 45 k-points): 25 s (bands at 14 k-points) and 30 s (with a search for the band edges over many further k-points) on 16 vCPUs (AMD EPYC).", "Together these used 39 vCPU-minutes."]}}